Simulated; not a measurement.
{"formula": "Cs2Hg3S4", "space_group": "Ibam", "property": "relaxed structure and ground state", "method": {"name": "optB86b-vdW", "program": "VASP 6.6.1", "in_general": "The crystal is relaxed with density functional theory in VASP, a plane-wave PAW code, using optB86b-vdW, a nonlocal van der Waals functional, with spin. DFT starts from a learned potential's guess (PET-MAD or PET-OMat) where that lies near the starting structure, and from the starting structure too where the guess goes far. A few collinear magnetic orders are tried wherever a moment survives, and the relaxation keeps the starting symmetry unless such an order lowers it. All this is at 0 K, for perfectly ordered crystals, without zero-point energy, spin–orbit coupling or a Hubbard U. VASP gives the energies, forces and stresses, and our own optimiser moves the atoms and the cell, with the stress corrected for the finite cutoff."}, "structure": {"cell": {"a": 6.27, "b": 11.726, "c": 14.323}, "sites": [["Cs", "8j", 0.2408, 0.3797, 0], ["Hg", "4a", 0, 0, 0.25], ["Hg", "8g", 0, 0.3436, 0.25], ["S", "16k", 0.2219, 0.1322, 0.1396]], "relaxed_in": "optB86b-vdW", "starting_structure": "a measured one from the Crystallography Open Database", "before_relaxation": {"space_group": "Ibam", "cell": {"a": 6.278, "b": 11.601, "c": 14.431}, "sites": [["Cs", "8j", 0.2418, 0.3788, 0], ["Hg", "4a", 0, 0, 0.25], ["Hg", "8g", 0, 0.3402, 0.25], ["S", "16k", 0.2205, 0.1316, 0.143]]}}, "values": {"volume_Å3_per_atom": 29.25, "density_g_per_cm3": 6.28, "formation_energy_eV_per_atom": -0.657, "band_gap_eV": 1.8, "least_direct_gap_eV": 1.81, "magnetic_order": "none"}, "measured": ["Measured at 293 K: a = 6.278 Å, b = 11.601 Å and c = 14.431 Å (Islam et al., Chemistry of Materials, 2014; COD 4002165). The relaxed volume is 0.2% larger. In the measured cell, the relaxed fractional coordinates put every atom within 0.05 Å of its measured place."], "notes_on_the_results": {"notes": ["Relaxed Cs₂Hg₃S₄: space group Ibam, 18 atoms in the primitive cell, 29.25 Å³ per atom, 6.28 g/cm³", "Neighbours: Cs has 8 S at 3.53 to 3.82 Å [CsS₈ cube]. Hg1 has 4 S at 2.62 Å [HgS₄ tetrahedron, angles 106 to 116°]. Hg2 has 4 S (2 at 2.37 and 2 at 3.25 Å, the nearest two 166° apart) [HgS₄, with angles of 81, 95, 96 and 166°]. S has 3 Hg (1 at 2.37, 1 at 2.62 and 1 at 3.25 Å, the nearest two 93° apart) and 4 Cs at 3.53 to 3.82 Å. The shortest Hg–Hg distance is 3.63 Å and Cs–Hg 3.91 Å.", "Formation energy: −0.657 eV per atom, from bcc Cs (space group Im-3m), β-Hg (space group I4/mmm; optB86b-vdW puts this form 20 meV per atom lower than α-Hg) and orthorhombic S₈ (space group Fddd).", "Magnetism: no moments survive from a start with parallel spins.", "Band gap (optB86b-vdW): 1.80 eV, indirect, from a point near k = (0, 0.29, 0) to Γ. At their nearest, the two edges' k-points lie 0.15 Å⁻¹ apart. The least direct gap is 1.81 eV, at Γ. Here k is in the reciprocal axes of the conventional cell."]}, "run_times": {"this_calculation": ["VASP, optB86b-vdW single point, 2 runs (18 atoms): 2.1 min (45 k-points) and 2.1 min (12 k-points, spin-polarised, light settings) on 32 vCPUs (Intel Xeon).", "The learned potential PET-OMat, finite-difference Hessian to precondition DFT's relaxation (18 atoms): 9 s on 4 vCPUs (AMD EPYC).", "VASP, optB86b-vdW relaxation (18 atoms, 12 k-points, 3 steps): 3.1 min on 32 vCPUs (Intel Xeon).", "VASP, optB86b-vdW single point with band energies (18 atoms, 24 k-points, bands at 77 k-points): 4.4 min on 32 vCPUs (AMD EPYC).", "Together these used 6.2 vCPU-hours."]}}